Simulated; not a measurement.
{"series": "Core levels of the products of the adsorption of the compounds MF6 on bare NiSi(010), in the setting Pnma, whose b is the shortest axis", "what_changes": "the central atom M", "about": "These values are gathered from the members' own records, and the series may have further members that aren't given here. A pair of members is compared in the methods that have both. The methods disagree on it if two put it in opposite orders, each by more than any stated margin, and it's otherwise too close to tell if one is within that margin. Signs are counted likewise. A percentage is null where the mean size is within the margin. Agreement between methods doesn't show that they're right.", "quantities": [{"quantity": "shift of the named atom's line from the free molecule's, in eV", "methods_and_checks": ["Plane-wave PAW DFT in VASP 6.6.1, as the difference of total energies with and without a core hole, corrected on a surface for the hole's periodic images. Each functional takes the same structure, which r²SCAN+rVV10 in our DFT code relaxed, mostly from a learned potential's proposal. Each element's binding energies are tied to one measured line, so the functionals' agreement on their size shows little, and it's their changes between members that test them. The runs have a frozen core, and on our test molecules r²SCAN's 2p shifts of Al, Si, P and S were on average 6 to 7% larger than all-electron PySCF's, by up to 0.6 eV, and some metals' were off by as large a share or more. A small shift whose initial- and final-state parts nearly cancel can be off by a larger one. A member with unlike atoms of an element gives the sort that its note names. Unless the quantity names an element, that atom can be of another element from one member to the next, as the one that binds comes first. Outside metals each face has its own zero, its vacuum level, so a change of binding energy between faces includes that of their potentials, and spectra wouldn't show it as it stands. Members can differ in their site and coverage, and their own records have the known errors."], "members": [{"member": "SF6", "note": "2p3/2 of S in F3S, bonded to 3 F, and to Ni of the surface; counted from free SF6's S bonded to 6 F; its sort is unchecked against measurements", "r²SCAN": -7.82, "RPBE": -7.69, "PBEsol": -7.49}, {"member": "MoF6", "note": "3d5/2 of Mo in F5Mo, bonded to 5 F, and to Si and Ni of the surface; counted from free MoF6's Mo bonded to 6 F; its sort is unchecked against measurements", "r²SCAN": -9.65, "RPBE": -9.17, "PBEsol": -8.93}, {"member": "WF6", "note": "4f7/2 of W in F5W, bonded to 5 F, and to Si of the surface; counted from free WF6's W bonded to 6 F; its sort is unchecked against measurements", "r²SCAN": -7.38, "RPBE": -6.97, "PBEsol": -6.81}], "agreement": {"margin": 0.1, "all methods": {"on_each_member's_sign": {"agree": 3, "disagree": 0}, "on_each_pair's_order": {"agree": 3, "disagree": 0}}, "RPBE against r²SCAN": {"on_each_member's_sign": {"agree": 3, "disagree": 0}, "on_each_pair's_order": {"agree": 3, "disagree": 0}, "mean_difference": 0.34, "mean_absolute_difference_as_percent_of_the_mean_size": 4.1, "mean_absolute_difference_in_changes_between_members_as_percent_of_their_mean_size": 15.4}, "PBEsol against r²SCAN": {"on_each_member's_sign": {"agree": 3, "disagree": 0}, "on_each_pair's_order": {"agree": 3, "disagree": 0}, "mean_difference": 0.54, "mean_absolute_difference_as_percent_of_the_mean_size": 6.5, "mean_absolute_difference_in_changes_between_members_as_percent_of_their_mean_size": 17.2}}}, {"quantity": "F 1s binding energy from the Fermi level, in eV", "methods_and_checks": ["Plane-wave PAW DFT in VASP 6.6.1, as the difference of total energies with and without a core hole, corrected on a surface for the hole's periodic images. Each functional takes the same structure, which r²SCAN+rVV10 in our DFT code relaxed, mostly from a learned potential's proposal. Each element's binding energies are tied to one measured line, so the functionals' agreement on their size shows little, and it's their changes between members that test them. The runs have a frozen core, and on our test molecules r²SCAN's 2p shifts of Al, Si, P and S were on average 6 to 7% larger than all-electron PySCF's, by up to 0.6 eV, and some metals' were off by as large a share or more. A small shift whose initial- and final-state parts nearly cancel can be off by a larger one. A member with unlike atoms of an element gives the sort that its note names. Unless the quantity names an element, that atom can be of another element from one member to the next, as the one that binds comes first. Outside metals each face has its own zero, its vacuum level, so a change of binding energy between faces includes that of their potentials, and spectra wouldn't show it as it stands. Members can differ in their site and coverage, and their own records have the known errors."], "members": [{"member": "SF6", "note": "1s of F, bonded to Si of the surface; its sort is unchecked against measurements", "r²SCAN": 685.05, "RPBE": 684.98, "PBEsol": 685.05}, {"member": "MoF6", "note": "1s of F in F5Mo, bonded to Mo, and to Si of the surface; its sort is unchecked against measurements", "r²SCAN": 685.07, "RPBE": 685.01, "PBEsol": 685.12}, {"member": "WF6", "note": "1s of F, bonded to Si of the surface; its sort is unchecked against measurements", "r²SCAN": 684.99, "RPBE": 684.95, "PBEsol": 685.01}], "agreement": {"margin": 0.1, "all methods": {"on_each_member's_sign": {"agree": 3, "disagree": 0}, "on_each_pair's_order": {"agree": 0, "disagree": 0, "too_close_to_tell": 3}}, "RPBE against r²SCAN": {"on_each_member's_sign": {"agree": 3, "disagree": 0}, "on_each_pair's_order": {"agree": 0, "disagree": 0, "too_close_to_tell": 3}, "mean_difference": -0.0567, "mean_absolute_difference_as_percent_of_the_mean_size": 0.0, "mean_absolute_difference_in_changes_between_members_as_percent_of_their_mean_size": null}, "PBEsol against r²SCAN": {"on_each_member's_sign": {"agree": 3, "disagree": 0}, "on_each_pair's_order": {"agree": 0, "disagree": 0, "too_close_to_tell": 3}, "mean_difference": 0.0233, "mean_absolute_difference_as_percent_of_the_mean_size": 0.0, "mean_absolute_difference_in_changes_between_members_as_percent_of_their_mean_size": null}}}, {"quantity": "shift from the substrate's own line, of a surface atom that the species has changed, in eV", "methods_and_checks": ["Plane-wave PAW DFT in VASP 6.6.1, as the difference of total energies with and without a core hole, corrected on a surface for the hole's periodic images. Each functional takes the same structure, which r²SCAN+rVV10 in our DFT code relaxed, mostly from a learned potential's proposal. Each element's binding energies are tied to one measured line, so the functionals' agreement on their size shows little, and it's their changes between members that test them. The runs have a frozen core, and on our test molecules r²SCAN's 2p shifts of Al, Si, P and S were on average 6 to 7% larger than all-electron PySCF's, by up to 0.6 eV, and some metals' were off by as large a share or more. A small shift whose initial- and final-state parts nearly cancel can be off by a larger one. A member with unlike atoms of an element gives the sort that its note names. Unless the quantity names an element, that atom can be of another element from one member to the next, as the one that binds comes first. Outside metals each face has its own zero, its vacuum level, so a change of binding energy between faces includes that of their potentials, and spectra wouldn't show it as it stands. Members can differ in their site and coverage, and their own records have the known errors."], "members": [{"member": "SF6", "note": "2p3/2 of surface Ni bonded to 4 Si, and to S of the species; its sort is unchecked against measurements", "r²SCAN": 0.41, "RPBE": 0.37, "PBEsol": 0.36}, {"member": "MoF6", "note": "2p3/2 of surface Si bonded to 4 Ni and Si, and to F of the species; its sort is unchecked against measurements", "r²SCAN": 0.54, "RPBE": 0.49, "PBEsol": 0.49}, {"member": "WF6", "note": "2p3/2 of surface Si bonded to 4 Ni and Si, and to F of the species; its sort is unchecked against measurements", "r²SCAN": 0.46, "RPBE": 0.4, "PBEsol": 0.4}], "agreement": {"margin": 0.1, "all methods": {"on_each_member's_sign": {"agree": 3, "disagree": 0}, "on_each_pair's_order": {"agree": 1, "disagree": 0, "too_close_to_tell": 2}}, "RPBE against r²SCAN": {"on_each_member's_sign": {"agree": 3, "disagree": 0}, "on_each_pair's_order": {"agree": 1, "disagree": 0, "too_close_to_tell": 2}, "mean_difference": -0.05, "mean_absolute_difference_as_percent_of_the_mean_size": 10.6, "mean_absolute_difference_in_changes_between_members_as_percent_of_their_mean_size": null}, "PBEsol against r²SCAN": {"on_each_member's_sign": {"agree": 3, "disagree": 0}, "on_each_pair's_order": {"agree": 1, "disagree": 0, "too_close_to_tell": 2}, "mean_difference": -0.0533, "mean_absolute_difference_as_percent_of_the_mean_size": 11.3, "mean_absolute_difference_in_changes_between_members_as_percent_of_their_mean_size": null}}}]}